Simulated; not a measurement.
{"formula": "CaMgSi2O6", "space_group": "C2/c", "property": "spin–orbit splittings at the band edges", "method": {"name": "r²SCAN with spin–orbit coupling", "program": "dft", "known_error": "In our tests on 11 semiconductors with no atom heavier than tellurium, r²SCAN's split-off energies were typically 5% under the measured ones (in Carrier and Wei, arXiv:cond-mat/0403409), while its gaps are usually too narrow, and its spin splittings have had only one test against measurement (Sakano et al., arXiv:1205.3005)."}, "notes": ["The bands, and so the gap, were made self-consistent with spin–orbit coupling, with no atom moved.", "The crystal has an inversion, which with time reversal keeps every level twofold, so no band's spins are split.", "The remaining notes are on the crystal's structure and ground state.", "The gap in r²SCAN is typically 20 to 30% too narrow, by our tests."], "values": {"r²SCAN_gap_without_the_coupling_eV": 5.37, "r²SCAN_gap_with_the_coupling_eV": 5.37, "valence_top_at": "Γ", "conduction_bottom_at": "Γ", "valence_spin_splitting_meV": 0, "valence_spin_splitting_coefficient_α_eV_Å": 0, "conduction_spin_splitting_meV": 0, "conduction_spin_splitting_coefficient_α_eV_Å": 0}, "structure": {"cell": {"a": 10.012, "b": 9.699, "c": 5.505, "beta": 110.84}, "sites": [["Ca", "4e", 0, 0.107, 0.25], ["Mg", "4e", 0, 0.7601, 0.25], ["Si", "8f", 0.1996, 0.417, 0.1987], ["O", "8f", 0.1143, 0.2751, 0.1114], ["O", "8f", 0.1272, 0.096, 0.6861], ["O", "8f", 0.1547, 0.4882, 0.4315]], "relaxed_in": "r²SCAN", "starting_structure": "a calculated one from the Materials Project"}, "ground_state": {"method": "r²SCAN", "program": "dft", "energy_above_hull_meV_per_atom": 80, "magnetic_order": "none"}, "notes_on_the_results": {"notes": ["Without the coupling, neither edge is a threefold level that lies clear of the other bands, so no split-off energy is given.", "The remaining notes are on the crystal's structure and ground state.", "The crystal lies 80 meV per atom above another structure of this formula, a measured one (COD 1000007) in space group C2/c too but with its atoms arranged differently."]}, "run_times": {"this_property": ["r²SCAN+SOC single point with band energies (20 atoms, 36 k-points, with a search for the band edges over many further k-points): 12 s on 16 vCPUs (AMD EPYC)."]}}